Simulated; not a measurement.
{"formula": "CsCl4", "space_group": "P2_1/c", "property": "band gap under pressure", "method": {"name": "r²SCAN+rVV10, from cells of slightly less and more volume with the shape and atoms relaxed, at 0 K", "program": "dft", "known_error": "In our tests of r²SCAN on nine mostly stiff crystals without moments, the gap's dE/d ln V was on average 1.0 eV from the measured one and its dE/dP 7 meV per GPa, though a soft crystal's error per GPa can be many times that."}, "notes": ["The remaining notes are on the crystal's structure and ground state.", "DFT overbinds the Cl₃⁻ ion. In our test of the free ion, Cl⁻ and Cl₂ bind by 1.07 eV in CCSD(T), but by 1.50 in r²SCAN and 1.29 in HSE06. So a crystal that holds it can seem more stable than it is, by about that difference for each ion. In our tests on three salts of Br₃⁻ and I₃⁻, which are measured from the solid halogens, r²SCAN and HSE06 differed by under 0.1 eV, against 0.6 to 0.7 for those of F₃⁻.", "The gap of a halide in r²SCAN+rVV10 is typically 25 to 35% too narrow, by our tests."], "caution": "Some of these results are doubtful; see the notes after them.", "structure": {"cell": {"a": 8.849, "b": 7.517, "c": 10.198, "beta": 114.35}, "sites": [["Cs", "4e", 0.2215, 0.1428, 0.3052], ["Cl", "4e", 0.0507, 0.6261, 0.9985], ["Cl", "4e", 0.1792, 0.5431, 0.4631], ["Cl", "4e", 0.3704, 0.7027, 0.3952], ["Cl", "4e", 0.4627, 0.1341, 0.6703]], "relaxed_in": "r²SCAN+rVV10", "starting_structure": "a guess, made by putting other elements into another crystal's structure, and relaxing or resizing it with learned potentials"}, "values": {"gap_slope_with_pressure_meV_per_GPa": 11.1, "gap_slope_with_log_volume_eV": -0.13, "least_direct_gap_slope_with_log_volume_eV": -0.26, "hydrostatic_bulk_modulus_GPa": 12.0}, "ground_state": {"method": "r²SCAN+rVV10", "program": "dft", "energy_above_hull_meV_per_atom": 1, "band_gap_eV": 2.8, "magnetic_order": "none"}, "notes_on_the_results": {"notes": ["With 2% less and more volume (steps of 0.02 in ln V), and the shape and atoms relaxed, the pressure changes by +0.25 and −0.23 GPa, which is a bulk modulus of 12.0 GPa. Each 1% of volume changes a by 0.36%, b by 0.25% and c by 0.29%, and the angles too.", "The r²SCAN+rVV10 gap changes by +2 meV when squeezed and by −3 meV when stretched, so dE/d ln V is −0.13 eV and dE/dP is 11.1 meV per GPa.", "The least direct gap changes by +5 meV when squeezed and by −5 meV when stretched, so its dE/d ln V is −0.26 eV and its dE/dP is 21.3 meV per GPa.", "A slope of under 1 eV in the volume is within the method's error, so even its sign is unsure."]}, "run_times": {"this_property": ["r²SCAN+rVV10 relaxation in a fixed cell, 7 runs (20 atoms, 72 k-points): from 7 s (1 step) to 45 s (6 steps) on 16 vCPUs, summing to 3.3 min.", "r²SCAN+rVV10 single point with band energies, 3 runs (20 atoms, bands at 51 k-points): from 22 s to 26 s (both of those: 3×3×3 k-mesh) on 16 vCPUs (Intel Xeon), summing to 71 s.", "Together these used 72 vCPU-minutes."]}}